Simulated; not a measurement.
{"formula": "AgFe2Br8", "space_group": "C2/m", "property": "relaxed structure and formation energy", "method": {"name": "r²SCAN+U+rVV10 (U = 2.5 eV on Fe)", "program": "dft", "known_error": "On oxides and halides with a U in our tests, it missed measured formation enthalpies by 0.03 eV per atom and volumes by 2% on average. Its competing phases and elements may have used any of our builds. Put on one zero, their energies agreed within 0.13 meV per atom in nine of ten, but about one magnetic run in fifty ended in another state."}, "notes": ["A learned potential took the relaxation's first steps, and DFT finished it. No distortion of lower symmetry was looked for, except any that an order of spins or orbitals brings, so the crystal may be unstable against one.", "The hull is built from a list of measured and predicted phases of these elements, in the same method. Most of those were relaxed by a learned potential and then loosely by DFT, which in a few left the potential's cell as it was.", "The energies of the metals with a U, and of O₂, F₂ and Cl₂, each have a shift that is fitted to measured formation enthalpies.", "A label such as Br1 counts that element's sites, in the structure's order.", "The formation energy is relative to fcc Ag, Fe's fitted energy and solid Br₂.", "Our list of phases has no other structure of this formula, so none was compared.", "Its gap is called direct or indirect in the zone of the magnetic cell, which is twice as large as the crystal's primitive cell and folds its bands.", "In our tests on five chlorides and bromides, the gap in r²SCAN with a U was up to 1.5 eV too narrow.", "r²SCAN+U+rVV10 can choose the wrong magnetic order, or give one to a crystal that really has none."], "caution": "Some of these results are doubtful; see the notes after them.", "structure": {"cell": {"a": 13.185, "b": 7.931, "c": 6.402, "beta": 97.17}, "sites": [["Ag", "2a", 0, 0, 0], ["Fe", "4i", 0.1769, 0, 0.6324], ["Br", "4i", 0.1695, 0, 0.2556], ["Br", "4i", 0.3497, 0, 0.74], ["Br", "8j", 0.0936, 0.2374, 0.7546]], "relaxed_in": "r²SCAN+U+rVV10 (U = 2.5 eV on Fe)", "before_relaxation": {"source": "a calculated one from the Open Quantum Materials Database", "space_group": "C2/m", "cell": {"a": 12.345, "b": 10.08, "c": 6.524, "beta": 99.85}, "sites": [["Ag", "2a", 0, 0, 0], ["Fe", "4i", 0.1975, 0, 0.6561], ["Br", "4i", 0.1812, 0, 0.2891], ["Br", "4i", 0.3835, 0, 0.764], ["Br", "8j", 0.1124, 0.1866, 0.7729]]}}, "values": {"formation_energy_eV_per_atom": -0.498, "energy_above_hull_meV_per_atom": 65, "band_gap_eV": 0.2, "gap_is_direct": false, "least_direct_gap_eV": 0.23, "density_g_per_cm3": 4.29, "volume_Å3_per_atom": 30.2, "magnetic_order": "antiferromagnetic", "kind_of_order_is_decided_in_this_method": true, "net_moment_μB_per_formula_unit": 0.0, "dimensions_of_bonding": 1, "is_polar": false, "nearest_neighbours_Å": {"Fe–Br": 2.3, "Ag–Br": 2.6}, "neighbours": {"Ag": "6 Br (2 at 2.60 and 4 at 2.83 Å) [AgBr₆ octahedron, angles 83 to 97°]", "Fe": "4 Br (1 at 2.30, 2 at 2.36 and 1 at 2.40 Å) [FeBr₄ tetrahedron, angles 102 to 113°]", "Br1": "1 Fe at 2.40 Å and 1 Ag at 2.60 Å (Fe–Br–Ag 124°)", "Br2": "1 Fe at 2.30 Å", "Br3": "1 Fe at 2.36 Å and 1 Ag at 2.83 Å (Fe–Br–Ag 85°)"}, "shortest_distances_of_other_pairs_Å": {"Ag–Fe": 3.51}, "lowest_mixture_of_other_formulas": [{"formula": "FeBr3", "space_group": "R-3", "share_of_atoms": 0.727, "formation_energy_eV_per_atom": -0.658, "structure_is_from": "the Materials Project"}, {"formula": "Ag3Br4", "space_group": "C2/m", "share_of_atoms": 0.212, "formation_energy_eV_per_atom": -0.397, "structure_is_by_analogy": true}, {"formula": "Br2", "share_of_atoms": 0.061}], "energy_above_that_mixture_meV_per_atom": 65}, "notes_on_the_results": {"notes": ["The crystal's relaxation moved far from the starting structure.", "Through its 6 Br, Ag shares edges with 2 Fe, and corners with 2 Fe. Through its 4 Br, Fe shares an edge with 1 Ag, and a corner with 1 Ag.", "The strongest bonds, judged by their lengths, form chains, and the shortest contact between those is Br–Br at 3.76 Å.", "Occupations of the d shells' natural orbitals, out of 1 for each spin, with U = 2.5 eV on Fe: Fe, majority 1.00 × 4, 0.99 and minority 0.29 × 2, 0.24, 0.14, 0.12.", "The electrons with a U may settle in several states, and this is the lowest that a search found in this cell."]}, "run_times": {"relaxation_and_ground_state": ["The learned potential PET-OMat, first guess at the structure, which DFT may not use (11 atoms): 7 s on 4 vCPUs (AMD EPYC).", "r²SCAN+U+rVV10 single point, 4 runs (11 atoms): from 11 s to 35 s (both of those: 30 k-points, spin-polarised) on 4 vCPUs (Intel Xeon), summing to 72 s.", "r²SCAN+U+rVV10 single point, 25 runs (spin-polarised, light settings): from 6 s (11 atoms, 60 k-points) to 34 s (44 atoms, 16 k-points) on 16 vCPUs (Intel Xeon), summing to 6.7 min.", "r²SCAN+U+rVV10 search for the lowest filling of the orbitals, 2 runs (spin-polarised, light settings): 33 s (22 atoms, 4 k-points) and 41 s (11 atoms, 9 k-points) on 4 vCPUs (Intel Xeon).", "r²SCAN+U+rVV10 relaxation, 4 runs (spin-polarised): from 37 s (11 atoms, 288 k-points, 2 steps) to 2.5 min (22 atoms, 144 k-points, 6 steps) on 16 vCPUs (Intel Xeon), summing to 5.1 min.", "r²SCAN+U+rVV10 single point with band energies, 2 runs (22 atoms, 144 k-points, spin-polarised): 52 s (bands at 67 k-points) and 98 s (bands at 21 k-points) on 16 vCPUs (Intel Xeon).", "Together these used 4.0 vCPU-hours."]}}